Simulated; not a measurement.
{"formula": "La5Co2Al3", "space_group": "Cmcm", "property": "Bader charges", "method": {"name": "r²SCAN, with Bader's analysis of the density", "program": "our DFT code", "known_error": "In our tests on over 100 crystals, our DFT code's and VASP's mean charges of an element differed by 0.01 e in the median, and by about 0.3 e at most, in perchlorates, where our DFT code's match a calculation with all the electrons."}, "notes": ["Sites are numbered by element in the order of the structure's list, and are given only where an element's atoms differ by 0.05 e or more.", "A Bader charge is not an oxidation state: in a salt it's usually smaller, and in an alloy it also counts how the atoms share the space.", "Our own script averages the atoms' charges, and gives any maximum of the density on a bond between two like atoms of a non-metal or metalloid to those atoms.", "Electrons between the atoms, as in an electride, count as an atom's unless the density has a maximum there.", "The remaining notes are on the crystal's structure and ground state.", "r²SCAN puts the magnetic metals Cr, Fe and Co too low in energy beside many of their compounds, so one that has been made can seem unstable, most of all where that element is among its competing phases."], "structure": {"cell": {"a": 14.184, "b": 6.75, "c": 10.645}, "sites": [["La", "4c", 0, 0.0887, 0.25], ["La", "8e", 0.38, 0, 0], ["La", "8g", 0.2144, 0.7647, 0.25], ["Co", "8f", 0, 0.172, 0.5642], ["Al", "4c", 0, 0.6151, 0.25], ["Al", "8e", 0.1457, 0, 0]], "relaxed_in": "r²SCAN", "starting_structure": "a guess, made by putting other elements into another crystal's structure, and relaxing or resizing it with learned potentials"}, "values": {"mean_charges_e": {"La": 0.92, "Co": -1.89, "Al": -0.28}, "charges_of_unlike_sites_e": {"La1": 1.18, "La2": 0.98, "La3": 0.74, "Al1": -0.08, "Al2": -0.38}, "mean_basin_volumes_Å3": {"La": 27.1, "Co": 22.7, "Al": 24.6}}, "ground_state": {"method": "r²SCAN", "program": "our DFT code", "energy_above_hull_meV_per_atom": 38, "magnetic_order": "none"}, "run_times": {"this_property": ["Our DFT code, r²SCAN single point with Bader charges (20 atoms, 192 k-points): 34 s on 16 vCPUs (AMD EPYC)."]}}